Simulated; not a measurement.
{"formula": "CsEuCl3", "space_group": "Pm-3m", "property": "dielectric response", "method": {"name": "r²SCAN+rVV10 finite displacements for the vibrations and the Born charges, by forces and Berry phases, and HSE06 perturbation theory for the electronic permittivity, at 0 K, in its magnetic order", "program": "dft", "known_error": "In our tests of this method on magnetic insulators in which HSE06 gave a value, most of them with a U, the electronic permittivity was typically 5% from the measured one (12 crystals, whose mean errors reached 10%), and the static one typically 7% (15, many measured at room temperature, whose mean errors reached 21%)."}, "notes": ["Perturbation theory here doesn't take r²SCAN with spin, so the electronic permittivity is HSE06's, on the same structure. In our tests HSE06's electronic permittivity was 5% below the measured one in MnO, but 20 and 51% above it in two compounds of Eu.", "The indices and the reflectance, at normal incidence, hold well below the gap and above the vibrations, and the polarisability is by Clausius and Mossotti's relation.", "Tensors have x along a and y in the plane of a and b, and a Born tensor is that of the atom at its site's listed position, with a row for each direction of the field.", "The listed frequencies are harmonic, at Γ and transverse, with each degenerate set given once. Stability away from Γ wasn't calculated.", "The remaining notes are on the crystal's structure and ground state.", "A real form can lie above another if it is made at high pressure or temperature. DFT can also misrank two forms, as r²SCAN puts rutile above anatase, and hcp Co above bcc.", "r²SCAN can make the volume of a compound of divalent Eu 5% too small.", "r²SCAN puts europium's filled 4f states too high, so the real gap may be much wider than r²SCAN's.", "r²SCAN+rVV10 can choose the wrong magnetic order, or give one to a crystal that really has none."], "caution": "Some of these results are doubtful; see the notes after them.", "structure": {"cell": {"a": 5.58}, "sites": [["Cs", "1a", 0, 0, 0], ["Eu", "1b", 0.5, 0.5, 0.5], ["Cl", "3c", 0, 0.5, 0.5]], "relaxed_in": "r²SCAN+rVV10", "starting_structure": "a calculated one from the Materials Project"}, "values": {"static_permittivity": null, "electronic_permittivity": 2.66, "ionic_permittivity": null, "refractive_index": 1.63, "principal_refractive_indices": [1.631, 1.631, 1.631], "birefringence": 0.0, "reflectance_below_the_gap": 0.057, "electronic_polarisability_Å3_per_formula_unit": 14.8, "static_permittivity_tensor": null, "electronic_permittivity_tensor": [[2.66, 0, 0], [0, 2.66, 0], [0, 0, 2.66]], "born_charges_e": [{"site": "Cs", "mean": 1.31}, {"site": "Eu", "mean": 2.52}, {"site": "Cl", "mean": -1.28, "tensor": [[-2.01, 0, 0], [0, -0.91, 0], [0, 0, -0.91]]}], "infrared_active_frequencies_cm-1": [27, 62, 245], "permittivity_that_each_adds": null, "other_optical_frequencies_cm-1": [36], "highest_polar_longitudinal_frequency_cm-1": 276}, "ground_state": {"method": "r²SCAN+rVV10", "program": "dft", "energy_above_hull_meV_per_atom": 17, "magnetic_order": "ferromagnetic"}, "notes_on_the_results": {"notes": ["The static permittivity is too unsure to count as a result. It rests on a polar vibration so soft, at 27 cm⁻¹, that a small error in the forces would change it by more than a fifth. As calculated, the static permittivity would be 22.7. The polar vibrations' mean frequency, weighted by what each adds and taken over inverse squares, is only roughly 29 cm⁻¹.", "The lowest optical vibration's kinetic energy is 60% Cs and 32% Cl, and the highest one's 86% Cl and 14% Eu.", "Where the gap without exact exchange is narrow or closed, as it is here, HSE06's electronic permittivity can be far off.", "The structure's symmetry forbids piezoelectricity.", "For comparison, the crystal was relaxed again and calculated wholly in PBEsol, with a U of 8.8 eV on Eu, without dispersion forces. Its volume there is 0.6% larger. Its gap on the k-mesh is then 4.07 eV. That gives a mean electronic permittivity of 2.80 and no firm static one, with the lowest vibration at 18i cm⁻¹. That relaxation, and any run in PBEsol with phonons or Berry phases, count in this record's times, but not in its values.", "The remaining notes are on the crystal's structure and ground state.", "Another structure of this formula, one from the Materials Project in space group Pnma, lies 13 meV per atom below the crystal."]}, "run_times": {"this_property": ["r²SCAN+rVV10 finite-difference Γ-point phonons with their ground state, 2 runs (5 atoms, spin-polarised): 31 s (128 k-points) and 58 s (500 k-points) on 16 vCPUs (AMD EPYC).", "r²SCAN+rVV10 single point with Berry-phase polarisation, 5 runs (5 atoms, 7×7×7 k-mesh, spin-polarised): 11 to 32 s each on 4 vCPUs (AMD EPYC), summing to 1.9 min.", "HSE06 single point (5 atoms, 54 k-points, spin-polarised): 14 s on 16 vCPUs (AMD EPYC).", "HSE06 DFPT permittivity and Born charges with their ground state (5 atoms, 54 k-points, further k-points of its own for the field's response, spin-polarised): 93 s on 32 vCPUs (AMD EPYC).", "PBEsol+U single point, 2 runs (5 atoms, spin-polarised): 6 s (54 k-points) and 6 s (256 k-points) on 4 vCPUs (AMD EPYC).", "PBEsol+U relaxation (5 atoms, 54 k-points, spin-polarised, 4 steps): 9 s on 4 vCPUs (AMD EPYC).", "PBEsol+U single point with band energies, 2 runs (5 atoms, 256 k-points, spin-polarised): 8 s (bands at 2 k-points) and 10 s (bands at 36 k-points) on 4 vCPUs (AMD EPYC).", "PBEsol+U DFPT Γ-point phonons, permittivity and Born charges with their ground state (5 atoms, 54 k-points, further k-points of its own for the field's response, spin-polarised): 45 s on 4 vCPUs (AMD EPYC).", "Together these used 90 vCPU-minutes."]}}